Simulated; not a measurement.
{"series": "Loss of OiPr from M(OiPr)5 as a radical, in the gas", "what_changes": "the central atom, M", "about": "These values are gathered from the members' own records, and the series may have further members that aren't given here. A pair of members is compared in the methods that have both. The methods disagree on it if two put it in opposite orders, each by more than any stated margin, and it's otherwise too close to tell if one is within that margin. Signs are counted likewise. A percentage is null where the mean size is within the margin. Agreement between methods doesn't show that they're right.", "quantities": [{"quantity": "the reaction's enthalpy at 298 K, in kJ/mol", "methods_and_checks": ["Single points, in Gaussian bases, on PBE0-D3(BJ) structures, with shared vibrational and spin–orbit terms. CCSD(T) is in a triple-zeta basis, with MP2's correction to quadruple zeta. A member may never have been made. The check that follows covers only the members that are marked as within it. On 30 measured transition metals' bond enthalpies (nearly all to F, Cl or methyl, and none of them to Zr or Hf), ωB97M-V is off by a mean of 18 kJ/mol (4.8%), and passes the marks that were set beforehand."], "members": [{"member": "Nb(OiPr)5", "ωB97M-V": 380.0, "PBE0-D3(BJ)": 368.4, "r²SCAN-D4": 379.5, "ωB97M(2)": 399.7}, {"member": "Mo(OiPr)5", "note": "The methods disagree on the spin of Mo(OiPr)4: the singlet is lower in ωB97M(2). Every value is for the triplet.", "ωB97M-V": 301.4, "PBE0-D3(BJ)": 299.1, "r²SCAN-D4": 319.2, "ωB97M(2)": 330.4}, {"member": "W(OiPr)5", "ωB97M-V": 324.2, "PBE0-D3(BJ)": 321.1, "r²SCAN-D4": 323.3, "ωB97M(2)": 330.9}], "agreement": {"margin": 4.0, "all methods": {"on_each_member's_sign": {"agree": 3, "disagree": 0}, "on_each_pair's_order": {"agree": 2, "disagree": 0, "too_close_to_tell": 1}}, "PBE0-D3(BJ) against ωB97M-V": {"on_each_member's_sign": {"agree": 3, "disagree": 0}, "on_each_pair's_order": {"agree": 3, "disagree": 0}, "mean_difference": -5.67, "mean_absolute_difference_as_percent_of_the_mean_size": 1.7, "mean_absolute_difference_in_changes_between_members_as_percent_of_their_mean_size": 11.8}, "r²SCAN-D4 against ωB97M-V": {"on_each_member's_sign": {"agree": 3, "disagree": 0}, "on_each_pair's_order": {"agree": 3, "disagree": 0}, "mean_difference": 5.47, "mean_absolute_difference_as_percent_of_the_mean_size": 1.9, "mean_absolute_difference_in_changes_between_members_as_percent_of_their_mean_size": 23.8}, "ωB97M(2) against ωB97M-V": {"on_each_member's_sign": {"agree": 3, "disagree": 0}, "on_each_pair's_order": {"agree": 2, "disagree": 0, "too_close_to_tell": 1}, "mean_difference": 18.5, "mean_absolute_difference_as_percent_of_the_mean_size": 5.5, "mean_absolute_difference_in_changes_between_members_as_percent_of_their_mean_size": 28.4}}}, {"quantity": "the length of the bond that breaks, in Å", "methods_and_checks": ["Relaxed in PBE0-D3(BJ), in the DFT code. On 33 measured gas-phase bond lengths, PBE0-D3(BJ) is off by a mean of 0.009 Å (0.5%), and passes the marks that were set beforehand."], "members": [{"member": "Nb(OiPr)5", "PBE0-D3(BJ)": 1.918}, {"member": "Mo(OiPr)5", "PBE0-D3(BJ)": 1.928}, {"member": "W(OiPr)5", "PBE0-D3(BJ)": 1.94}]}]}